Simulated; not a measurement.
{"material": "TiSi₂ on AlP(110)", "family": "semiconductors under one contact", "design": {"semiconductor": "AlP", "face": "(110)", "contact": "TiSi2"}, "name": "TiSi₂ on AlP(110)", "semiconductor": "AlP", "semiconductor_face": "(110)", "contact": "TiSi2", "contact_structure": "C54", "contact_space_group": "Fddd", "spin": "none, so any magnetic order is left out", "terminating_element": null, "segregated_element": null, "method": "Periodic cells of alternating semiconductor and contact, each with two interfaces and its own orientation of the contact, which takes the strain. The learned potential PET-MAD chose each cell's endings and arrangement. Our DFT code then relaxed all but the semiconductor's middle in r²SCAN (PAW, 480 eV). A barrier joins r²SCAN's Fermi level to the bulk's HSE06 band edges through the electrostatic potential in that middle, with spin–orbit coupling in the valence edge. It and the interface energy are means of the cell's two interfaces. The interface energy is against the bulk semiconductor and the strained contact, whose strain energy is the learned potential's, at the chemical potentials given, and against the pure element for any added atoms. A relaxation has settled once its forces are under 0.12 eV/Å and the next step promises under 0.03 eV, or once they are under 0.35 eV/Å and two steps have gained under 0.03 eV.", "check_against_measurements": {"summary": "The calculated electron barriers were compared with 84 published values, for cleanly laid metals and a few silicides on 16 semiconductors, and their difference between two semiconductors under one contact was 0.42 eV off (root mean square), or 0.38 eV without two partly finished cases. Diamond, SiC, GaN and ZnO were then set aside, as their barriers had been 0.6 to 1.2 eV off in separate checks of changing the contact, and on the other eleven it was 0.30 eV off, against 0.58 eV for predicting none, with barriers that were 0.16 eV too low on average, and nearly 0.4 eV on ZnS, ZnTe and CdTe. The difference between two contacts on one III–V crystal was worse than predicting none, and so was that between two nitrides or other such compounds on Si or Ge. On Ge, counting a later comparison, six of the seven contacts that were calculated under 0.35 eV measure 0.49 to 0.60. The ordered alloys, InAs, GaSb, AlSb, AlP, BP, BAs, BeTe, CdSe, the polar faces of CdS, compound contacts on any of these but Si and Ge, hole barriers, interface energies and the effect of changing the face are unchecked.", "properties": {"electron barrier": {"bar": "missed, with an error in a change of 0.42 eV, against a bar of 0.40 and 1.50 for predicting no change, once two partly finished cases are counted", "least_change_taken_as_resolved": "0.45 eV"}}, "failed": {"a barrier's change between two contacts on one III–V crystal": "an error in a change of 0.22 eV, against a bar of 0.40 and 0.17 for predicting no change", "a barrier's change between two nitrides or other such compounds on Si or Ge": "an error in a change of 0.36 eV, against a bar of 0.40 and 0.26 for predicting no change"}}, "notes": ["every interface is clean and at 0 K; the search lets the outer 3 to 4 Å of each crystal mix, which for a reactive metal can take up most or all of the contact, as that may be only 11 Å thick", "the search is short and can miss the lowest arrangement, and the barriers have no image lowering or band bending", "the k-mesh is shifted to leave out the zone's centre, so states at a band's very edge aren't sampled; a negative barrier means that the Fermi level lies in the band, and its size is rough", "VASP supplied the band edges' small steps from the k-mesh to the true extrema, and the spin–orbit shift"], "caution": "Some of these results are doubtful; see the notes after them.", "electron_barrier_eV": 0.59, "hole_barrier_eV": 1.67, "hse06_band_gap_eV": 2.26, "interface_energy_J_per_m2": 1.5, "values_are": "means over the cells", "cells_without_a_result": 0, "barrier_standard_error_eV": 0.08, "barrier_standard_error_is": "from the 0.14 eV by which such a contact's cells usually scatter", "chemical_potentials_against_the_elements_eV": {"Al": -0.75, "P": -0.75, "Ti": -0.79, "Si": -0.4}, "cells": [{"contact_face": "(111)", "contact_strains_percent": [0.8, -6.7], "area_angstrom2": 84.7, "formula": "Al47P54Si48Ti32", "electron_barrier_eV": 0.71, "hole_barrier_eV": 1.55, "interface_energy_J_per_m2": 1.42, "k_mesh": [4, 4, 1], "largest_force_eV_per_angstrom": 0.082, "relaxation_settled": true, "thickest_mixed_layer_angstrom": 0.3, "contact_atoms": 80, "contact_atoms_over_3.6_angstrom_from_the_semiconductors": 45, "structure_from_the_learned_potential": {"lattice_angstrom": [[7.738, 5.472, 0.0], [-7.738, 5.472, 0.0], [3.914, -0.691, 36.896]], "species": ["Si", "Si", "Si", "Si", "Si", "Si", "Si", "Si", "Si", "Si", "Si", "Si", "Ti", "Ti", "Ti", "Ti", "Ti", "P", "Ti", "Ti", "Ti", "P", "P", "P", "P", "Al", "P", "Al", "P", "Al", "P", "Al", "P", "Al", "Al", "Al", "Al", "P", "Al", "P", "P", "P", "Al", "P", "Al", "P", "Al", "P", "Al", "P", "Al", "P", "Al", "P", "Al", "P", "Al", "P", "Al", "P", "Al", "P", "Al", "P", "Al", "P", "Al", "P", "Al", "P", "Al", "P", "Al", "P", "Al", "P", "Al", "P", "Al", "P", "Al", "P", "Al", "P", "Al", "P", "Al", "P", "Al", "P", "Al", "P", "Al", "P", "Al", "P", "Al", "P", "P", "P", "P", "P", "Al", "Al", "Al", "Al", "Al", "P", "Al", "Al", "Al", "P", "P", "P", "Al", "P", "Al", "P", "P", "P", "Ti", "Ti", "Ti", "P", "Ti", "Ti", "Ti", "Ti", "Ti", "Si", "Si", "Si", "Si", "Si", "Si", "Si", "Si", "Si", "Si", "Si", "Si", "Si", "Si", "Si", "Si", "Ti", "Ti", "Ti", "Ti", "Ti", "Ti", "Ti", "Ti", "Si", "Si", "Si", "Si", "Si", "Si", "Si", "Si", "Si", "Si", "Si", "Si", "Si", "Si", "Si", "Si", "Ti", "Ti", "Ti", "Ti", "Ti", "Ti", "Ti", "Ti", "Si", "Si", "Si", "Si"], "cartesian_positions_angstrom": [[-0.774, 10.283, -14.707], [3.007, 7.515, -14.662], [1.094, 3.463, -14.619], [-2.786, 6.194, -14.554], [1.516, 9.404, -14.431], [5.325, 6.667, -14.429], [-0.477, 5.328, -14.352], [-4.331, 8.018, -14.301], [0.678, 1.16, -13.534], [-3.263, 3.857, -13.515], [2.606, 5.205, -13.505], [-1.179, 7.911, -13.409], [4.999, 4.398, -13.224], [-0.936, 3.044, -13.032], [-4.774, 5.767, -13.027], [1.152, 7.148, -12.902], [0.332, 9.833, -12.301], [6.517, 6.154, -12.162], [2.11, 2.94, -12.121], [-1.679, 5.625, -12.054], [4.135, 6.947, -12.029], [2.664, 9.042, -11.921], [0.55, 4.744, -11.812], [3.926, 4.265, -11.1], [-2.309, 3.262, -10.937], [-1.635, 8.672, -10.963], [-5.782, 6.782, -10.04], [-3.89, 5.174, -10.026], [2.003, 6.997, -9.811], [-0.098, 10.962, -9.792], [-1.911, 6.726, -9.666], [0.182, 5.532, -9.589], [5.786, 7.021, -9.483], [3.816, 5.641, -9.27], [1.966, 2.606, -7.91], [1.937, 8.285, -7.82], [-1.907, 8.18, -7.715], [-3.892, 4.196, -7.804], [-1.961, 2.878, -7.568], [-0.027, 9.624, -7.776], [0.076, 4.064, -7.748], [3.863, 4.025, -7.604], [-3.889, 5.491, -5.815], [1.938, 6.891, -5.86], [0.004, -0.003, -5.802], [-1.907, 6.804, -5.8], [0.056, 5.461, -5.811], [-1.942, 1.356, -5.772], [3.841, 5.484, -5.75], [1.923, 1.379, -5.852], [-1.935, 8.208, -3.869], [-3.869, 4.104, -3.869], [1.935, 2.736, -3.869], [0.0, 9.576, -3.869], [1.935, 8.208, -3.869], [0.0, 4.104, -3.869], [-1.935, 2.736, -3.869], [3.869, 4.104, -3.869], [-7.738, 5.472, -1.935], [-1.935, 6.84, -1.935], [3.869, 5.472, -1.935], [1.935, 1.368, -1.935], [-3.869, 5.472, -1.935], [1.935, 6.84, -1.935], [0.0, 5.472, -1.935], [-1.935, 1.368, -1.935], [1.935, 2.736, 0.0], [0.0, 9.576, 0.0], [-1.935, 2.736, 0.0], [3.869, 4.104, 0.0], [-1.935, 8.208, 0.0], [-3.869, 4.104, 0.0], [1.935, 8.208, 0.0], [0.0, 4.104, 0.0], [3.869, 5.472, 1.935], [1.935, 1.368, 1.935], [0.0, 5.472, 1.935], [-1.935, 1.368, 1.935], [-7.738, 5.472, 1.935], [-1.935, 6.84, 1.935], [-3.869, 5.472, 1.935], [1.935, 6.84, 1.935], [-1.935, 2.736, 3.869], [3.869, 4.104, 3.869], [1.935, 8.208, 3.869], [0.0, 4.104, 3.869], [1.935, 2.736, 3.869], [0.0, 9.576, 3.869], [-1.935, 8.208, 3.869], [-3.869, 4.104, 3.869], [0.019, 5.44, 5.814], [-1.962, 1.382, 5.841], [-3.89, 5.498, 5.774], [1.933, 6.816, 5.77], [3.87, 5.443, 5.817], [-5.813, 6.873, 5.865], [-0.016, 0.032, 5.782], [-1.911, 6.807, 5.776], [-3.923, 4.139, 7.682], [0.0, 4.058, 7.764], [3.901, 4.016, 7.779], [-0.014, 9.645, 7.737], [1.902, 8.258, 7.628], [-1.983, 2.78, 7.782], [-1.86, 8.145, 7.703], [1.907, 2.664, 7.918], [3.989, 5.64, 9.53], [1.936, 6.788, 9.443], [-4.033, 5.464, 9.632], [7.62, 5.648, 9.633], [0.089, 5.374, 9.711], [-1.955, 6.657, 9.628], [-1.958, 1.645, 9.838], [-5.858, 6.954, 10.058], [-2.626, 8.683, 10.663], [-0.415, 9.321, 11.257], [1.664, 8.002, 11.42], [-4.314, 4.068, 11.495], [4.224, 5.323, 11.996], [0.551, 4.614, 11.998], [2.748, 3.464, 12.373], [-2.839, 2.238, 12.413], [-6.497, 5.16, 12.493], [-3.229, 7.307, 12.505], [-0.908, 6.6, 12.524], [0.324, 2.31, 13.407], [-1.725, 9.193, 13.44], [2.178, 6.24, 13.446], [-3.53, 5.068, 13.518], [-1.263, 4.183, 13.671], [0.702, 8.314, 13.831], [-5.171, 6.898, 13.955], [4.616, 5.785, 14.168], [-0.124, 10.978, 14.644], [3.684, 8.21, 14.645], [1.8, 4.076, 14.742], [-2.041, 6.908, 14.817], [-5.57, 4.58, 14.964], [-1.591, 1.938, 14.968], [0.228, 5.969, 15.007], [4.108, 3.272, 15.065], [-0.62, 8.661, 15.938], [3.152, 5.861, 15.999], [-2.572, 4.519, 15.907], [1.271, 1.793, 15.976], [1.716, 7.831, 16.297], [5.617, 5.114, 16.352], [-0.213, 3.74, 16.29], [-4.08, 6.467, 16.306], [2.858, 3.624, 17.22], [-0.996, 6.36, 17.201], [0.94, 10.458, 17.184], [4.801, 7.703, 17.154], [-2.515, 8.3, 17.594], [1.332, 5.562, 17.618], [-4.434, 4.184, 17.562], [-0.576, 1.462, 17.587], [0.496, 8.215, 18.509], [4.352, 5.476, 18.523], [-1.43, 4.103, 18.487], [-5.298, 6.846, 18.503], [-1.05, 10.083, 18.762], [2.815, 7.349, 18.756], [-2.977, 5.972, 18.746], [0.883, 3.237, 18.758], [-5.763, 4.52, 19.661], [-1.902, 1.77, 19.678], [0.026, 5.899, 19.703], [3.894, 3.163, 19.687], [-3.404, 3.713, 20.017], [0.452, 0.992, 20.051], [2.374, 5.104, 20.094], [-1.485, 7.838, 20.081], [5.452, 4.985, 20.974], [1.607, 7.719, 20.987], [-4.188, 6.362, 20.939], [-0.329, 3.605, 20.945], [0.086, 9.658, 21.302], [3.965, 6.921, 21.332], [-1.822, 5.552, 21.303], [2.034, 2.823, 21.331]]}, "structure_relaxed_in_r2scan": {"lattice_angstrom": [[7.738, 5.472, 0.0], [-7.738, 5.472, 0.0], [3.925, -0.723, 36.94]], "species": ["Si", "Si", "Si", "Si", "Si", "Si", "Si", "Si", "Si", "Si", "Si", "Si", "Ti", "Ti", "Ti", "Ti", "Ti", "P", "Ti", "Ti", "Ti", "P", "P", "P", "P", "Al", "P", "Al", "P", "Al", "P", "Al", "P", "Al", "Al", "Al", "Al", "P", "Al", "P", "P", "P", "Al", "P", "Al", "P", "Al", "P", "Al", "P", "Al", "P", "Al", "P", "Al", "P", "Al", "P", "Al", "P", "Al", "P", "Al", "P", "Al", "P", "Al", "P", "Al", "P", "Al", "P", "Al", "P", "Al", "P", "Al", "P", "Al", "P", "Al", "P", "Al", "P", "Al", "P", "Al", "P", "Al", "P", "Al", "P", "Al", "P", "Al", "P", "Al", "P", "P", "P", "P", "P", "Al", "Al", "Al", "Al", "Al", "P", "Al", "Al", "Al", "P", "P", "P", "Al", "P", "Al", "P", "P", "P", "Ti", "Ti", "Ti", "P", "Ti", "Ti", "Ti", "Ti", "Ti", "Si", "Si", "Si", "Si", "Si", "Si", "Si", "Si", "Si", "Si", "Si", "Si", "Si", "Si", "Si", "Si", "Ti", "Ti", "Ti", "Ti", "Ti", "Ti", "Ti", "Ti", "Si", "Si", "Si", "Si", "Si", "Si", "Si", "Si", "Si", "Si", "Si", "Si", "Si", "Si", "Si", "Si", "Ti", "Ti", "Ti", "Ti", "Ti", "Ti", "Ti", "Ti", "Si", "Si", "Si", "Si"], "cartesian_positions_angstrom": [[-0.791, 10.32, -14.695], [2.99, 7.55, -14.717], [1.08, 3.474, -14.657], [-2.776, 6.239, -14.563], [1.505, 9.431, -14.46], [5.315, 6.689, -14.399], [-0.477, 5.345, -14.367], [-4.358, 8.045, -14.327], [0.678, 1.189, -13.55], [-3.232, 3.904, -13.492], [2.607, 5.241, -13.509], [-1.139, 7.975, -13.399], [4.982, 4.389, -13.178], [-0.93, 3.069, -13.025], [-4.761, 5.781, -13.066], [1.161, 7.158, -12.927], [0.371, 9.92, -12.29], [6.504, 6.214, -12.156], [2.078, 2.918, -12.081], [-1.644, 5.698, -12.067], [4.108, 6.94, -11.903], [2.633, 9.034, -11.98], [0.578, 4.777, -11.86], [3.943, 4.18, -11.058], [-2.306, 3.405, -11.007], [-1.536, 8.678, -10.963], [-5.816, 6.759, -10.012], [-3.844, 5.278, -9.99], [2.015, 6.963, -9.791], [-0.142, 10.899, -9.756], [-1.904, 6.766, -9.649], [0.173, 5.533, -9.618], [5.705, 6.918, -9.562], [3.781, 5.57, -9.233], [1.937, 2.589, -7.907], [1.954, 8.27, -7.821], [-1.899, 8.187, -7.686], [-3.889, 4.203, -7.819], [-1.986, 2.829, -7.67], [-0.008, 9.608, -7.738], [0.047, 4.051, -7.785], [3.845, 3.98, -7.559], [-3.889, 5.487, -5.824], [1.936, 6.88, -5.856], [-0.004, 0.002, -5.798], [-1.907, 6.795, -5.788], [0.048, 5.442, -5.834], [-1.946, 1.375, -5.796], [3.846, 5.488, -5.751], [1.917, 1.373, -5.841], [-1.935, 8.208, -3.869], [-3.869, 4.104, -3.869], [1.935, 2.736, -3.869], [0.0, 9.576, -3.869], [1.935, 8.208, -3.869], [0.0, 4.104, -3.869], [-1.935, 2.736, -3.869], [3.869, 4.104, -3.869], [-7.738, 5.472, -1.935], [-1.935, 6.84, -1.935], [3.869, 5.472, -1.935], [1.935, 1.368, -1.935], [-3.869, 5.472, -1.935], [1.935, 6.84, -1.935], [0.0, 5.472, -1.935], [-1.935, 1.368, -1.935], [1.935, 2.736, 0.0], [0.0, 9.576, 0.0], [-1.935, 2.736, 0.0], [3.869, 4.104, 0.0], [-1.935, 8.208, 0.0], [-3.869, 4.104, 0.0], [1.935, 8.208, 0.0], [0.0, 4.104, 0.0], [3.869, 5.472, 1.935], [1.935, 1.368, 1.935], [0.0, 5.472, 1.935], [-1.935, 1.368, 1.935], [-7.738, 5.472, 1.935], [-1.935, 6.84, 1.935], [-3.869, 5.472, 1.935], [1.935, 6.84, 1.935], [-1.935, 2.736, 3.869], [3.869, 4.104, 3.869], [1.935, 8.208, 3.869], [0.0, 4.104, 3.869], [1.935, 2.736, 3.869], [0.0, 9.576, 3.869], [-1.935, 8.208, 3.869], [-3.869, 4.104, 3.869], [0.011, 5.447, 5.821], [-1.958, 1.388, 5.84], [-3.895, 5.488, 5.788], [1.929, 6.822, 5.775], [3.87, 5.453, 5.815], [-5.811, 6.877, 5.861], [-0.01, 0.034, 5.784], [-1.925, 6.81, 5.765], [-3.919, 4.127, 7.702], [-0.01, 4.072, 7.771], [3.885, 4.036, 7.763], [-0.018, 9.641, 7.722], [1.897, 8.247, 7.652], [-1.974, 2.766, 7.8], [-1.88, 8.166, 7.676], [1.9, 2.681, 7.905], [3.976, 5.623, 9.536], [1.928, 6.779, 9.474], [-4.026, 5.493, 9.631], [7.631, 5.616, 9.638], [0.07, 5.377, 9.731], [-1.959, 6.692, 9.57], [-1.948, 1.61, 9.85], [-5.865, 6.967, 10.022], [-2.58, 8.663, 10.737], [-0.369, 9.299, 11.253], [1.724, 8.006, 11.46], [-4.278, 4.096, 11.494], [4.196, 5.281, 12.017], [0.55, 4.581, 12.005], [2.713, 3.418, 12.32], [-2.907, 2.206, 12.412], [-6.477, 5.151, 12.52], [-3.177, 7.306, 12.564], [-0.853, 6.597, 12.564], [0.316, 2.304, 13.452], [-1.703, 9.233, 13.424], [2.191, 6.209, 13.422], [-3.523, 5.097, 13.543], [-1.274, 4.178, 13.662], [0.74, 8.331, 13.839], [-5.176, 6.898, 13.979], [4.645, 5.768, 14.195], [-0.125, 10.977, 14.686], [3.65, 8.208, 14.638], [1.842, 4.065, 14.751], [-2.014, 6.9, 14.835], [-5.56, 4.588, 15.01], [-1.604, 1.942, 15.014], [0.26, 5.985, 15.048], [4.163, 3.257, 15.105], [-0.599, 8.669, 15.946], [3.169, 5.855, 16.005], [-2.548, 4.504, 15.929], [1.31, 1.791, 16.017], [1.742, 7.841, 16.334], [5.637, 5.126, 16.38], [-0.186, 3.736, 16.287], [-4.044, 6.463, 16.32], [2.855, 3.631, 17.232], [-0.995, 6.373, 17.232], [0.931, 10.466, 17.218], [4.79, 7.715, 17.19], [-2.517, 8.307, 17.616], [1.328, 5.554, 17.639], [-4.44, 4.193, 17.598], [-0.585, 1.47, 17.626], [0.503, 8.215, 18.53], [4.354, 5.475, 18.544], [-1.413, 4.099, 18.507], [-5.279, 6.84, 18.522], [-1.045, 10.083, 18.806], [2.821, 7.349, 18.804], [-2.96, 5.973, 18.799], [0.901, 3.237, 18.806], [-5.742, 4.514, 19.699], [-1.873, 1.774, 19.721], [0.051, 5.897, 19.733], [3.918, 3.16, 19.724], [-3.386, 3.706, 20.066], [0.484, 0.982, 20.089], [2.396, 5.102, 20.144], [-1.467, 7.829, 20.115], [5.448, 4.985, 21.013], [1.594, 7.712, 21.018], [-4.216, 6.354, 20.976], [-0.322, 3.612, 20.994], [0.084, 9.649, 21.334], [3.962, 6.931, 21.356], [-1.835, 5.567, 21.324], [2.026, 2.819, 21.356]]}}, {"contact_face": "(012)", "contact_strains_percent": [2.3, -6.6], "area_angstrom2": 84.7, "formula": "Al51P52Si46Ti27", "electron_barrier_eV": 0.51, "hole_barrier_eV": 1.74, "interface_energy_J_per_m2": 1.71, "rough_electron_barriers_at_the_semiconductors_upper_and_lower_faces_from_the_field_in_its_middle_eV": [0.44, 0.59], "k_mesh": [4, 4, 1], "largest_force_eV_per_angstrom": 0.066, "relaxation_settled": true, "thickest_mixed_layer_angstrom": 1.2, "contact_atoms": 73, "contact_atoms_over_3.6_angstrom_from_the_semiconductors": 39, "structure_from_the_learned_potential": {"lattice_angstrom": [[7.738, 5.472, 0.0], [-7.738, 5.472, 0.0], [1.051, 0.032, 36.694]], "species": ["Si", "Si", "Ti", "Ti", "Si", "Si", "Si", "Si", "Ti", "Ti", "Si", "Si", "Si", "Si", "Ti", "Ti", "Si", "Al", "Si", "Ti", "Ti", "P", "P", "Al", "Al", "P", "P", "Al", "P", "Al", "P", "P", "Al", "Al", "Al", "P", "Al", "Al", "Al", "P", "P", "Al", "P", "P", "Al", "P", "Al", "P", "Al", "P", "Al", "P", "Al", "P", "Al", "P", "Al", "P", "Al", "P", "Al", "P", "Al", "P", "Al", "P", "Al", "P", "Al", "P", "Al", "P", "Al", "P", "Al", "P", "Al", "P", "Al", "P", "Al", "P", "Al", "P", "Al", "P", "Al", "P", "Al", "P", "Al", "P", "Al", "P", "Al", "P", "Al", "P", "Al", "P", "P", "P", "P", "P", "Al", "Al", "Al", "Al", "Al", "Al", "Al", "P", "Al", "P", "P", "P", "P", "P", "P", "Al", "Al", "Ti", "Si", "P", "Si", "Ti", "Al", "Si", "Si", "Si", "Ti", "Ti", "Ti", "Si", "Si", "Si", "Ti", "Ti", "Si", "Si", "Si", "Si", "Ti", "Ti", "Si", "Si", "Si", "Si", "Ti", "Ti", "Si", "Si", "Si", "Si", "Ti", "Ti", "Si", "Si", "Si", "Si", "Ti", "Ti", "Si", "Si", "Si", "Si", "Ti", "Ti", "Si", "Si", "Si", "Si", "Ti", "Ti", "Si", "Si"], "cartesian_positions_angstrom": [[-0.18, 5.213, -15.823], [-4.075, 7.933, -15.648], [-3.575, 3.011, -15.476], [-7.418, 5.768, -15.434], [-1.305, 7.525, -15.059], [2.639, 4.81, -15.032], [-4.836, 5.21, -14.767], [-0.969, 2.462, -14.7], [1.39, 7.006, -14.43], [5.183, 4.208, -14.384], [-1.984, 4.781, -14.164], [1.789, 2.029, -14.036], [0.221, 9.281, -13.948], [4.242, 6.543, -13.787], [0.521, 4.328, -13.639], [-3.258, 7.006, -13.42], [3.125, 8.72, -13.177], [6.807, 5.996, -13.013], [-0.619, 6.501, -12.939], [-5.84, 5.487, -12.413], [-2.087, 2.906, -12.343], [4.142, 3.853, -11.929], [-3.467, 4.945, -11.908], [1.32, 7.787, -11.763], [1.99, 2.877, -11.676], [-0.102, 4.165, -11.378], [-0.074, 9.719, -11.41], [-1.741, 8.017, -11.261], [5.74, 7.003, -9.983], [3.991, 5.404, -9.904], [-5.812, 6.866, -9.789], [1.99, 6.758, -9.731], [-3.821, 5.539, -9.638], [7.628, 5.652, -9.538], [0.053, 5.444, -9.458], [-1.854, 6.802, -9.328], [-1.974, 2.682, -7.857], [1.942, 8.194, -7.799], [1.979, 2.738, -7.76], [3.884, 4.149, -7.836], [-3.88, 4.09, -7.777], [-1.923, 8.294, -7.569], [0.025, 9.621, -7.711], [0.001, 4.001, -7.642], [-3.863, 5.448, -5.809], [1.926, 6.85, -5.837], [0.013, 0.031, -5.773], [-1.932, 6.819, -5.748], [0.008, 5.462, -5.777], [-1.946, 1.371, -5.853], [3.86, 5.474, -5.828], [1.969, 1.37, -5.824], [-1.935, 8.208, -3.869], [-3.869, 4.104, -3.869], [1.935, 2.736, -3.869], [0.0, 9.576, -3.869], [1.935, 8.208, -3.869], [0.0, 4.104, -3.869], [-1.935, 2.736, -3.869], [3.869, 4.104, -3.869], [-7.738, 5.472, -1.935], [-1.935, 6.84, -1.935], [3.869, 5.472, -1.935], [1.935, 1.368, -1.935], [-3.869, 5.472, -1.935], [1.935, 6.84, -1.935], [0.0, 5.472, -1.935], [-1.935, 1.368, -1.935], [1.935, 2.736, 0.0], [0.0, 9.576, 0.0], [-1.935, 2.736, 0.0], [3.869, 4.104, 0.0], [-1.935, 8.208, 0.0], [-3.869, 4.104, 0.0], [1.935, 8.208, 0.0], [0.0, 4.104, 0.0], [3.869, 5.472, 1.935], [1.935, 1.368, 1.935], [0.0, 5.472, 1.935], [-1.935, 1.368, 1.935], [-7.738, 5.472, 1.935], [-1.935, 6.84, 1.935], [-3.869, 5.472, 1.935], [1.935, 6.84, 1.935], [-1.935, 2.736, 3.869], [3.869, 4.104, 3.869], [1.935, 8.208, 3.869], [0.0, 4.104, 3.869], [1.935, 2.736, 3.869], [0.0, 9.576, 3.869], [-1.935, 8.208, 3.869], [-3.869, 4.104, 3.869], [-0.003, 5.471, 5.778], [-1.951, 1.373, 5.834], [-3.872, 5.441, 5.826], [1.931, 6.847, 5.826], [3.856, 5.478, 5.776], [-5.782, 6.842, 5.849], [0.006, 0.038, 5.756], [-1.949, 6.82, 5.787], [-0.02, 9.532, 7.631], [-0.006, 4.053, 7.672], [3.846, 4.13, 7.717], [-3.871, 4.107, 7.842], [-1.982, 8.212, 7.683], [1.936, 8.218, 7.757], [-1.942, 2.722, 7.786], [1.933, 2.725, 7.815], [0.128, 10.872, 9.488], [0.001, 5.452, 9.528], [3.843, 5.483, 9.647], [-1.905, 6.854, 9.591], [-3.888, 5.586, 9.722], [1.895, 6.864, 9.716], [5.863, 6.796, 9.802], [-5.851, 6.907, 9.853], [3.846, 3.956, 11.372], [-0.222, 4.194, 11.458], [0.167, 9.57, 11.544], [-1.825, 8.206, 11.527], [-2.235, 2.954, 11.601], [0.036, 1.423, 11.805], [1.297, 7.511, 11.884], [-3.816, 4.746, 11.996], [-5.187, 6.794, 12.537], [4.822, 5.853, 12.637], [1.42, 3.661, 12.962], [3.376, 7.795, 12.981], [-2.576, 6.432, 13.165], [-0.568, 10.669, 13.515], [-5.733, 4.385, 13.515], [-0.063, 5.928, 13.509], [3.936, 3.133, 13.649], [-1.438, 2.176, 13.929], [2.608, 5.485, 14.177], [-1.189, 8.181, 14.368], [-2.825, 4.316, 14.501], [1.03, 1.588, 14.589], [1.292, 7.719, 14.903], [5.293, 4.942, 14.999], [-4.204, 6.424, 15.046], [-0.128, 3.944, 15.098], [4.157, 7.277, 15.45], [0.224, 9.934, 15.712], [2.605, 3.508, 15.797], [-1.282, 6.183, 15.799], [-4.873, 4.05, 16.105], [-0.953, 1.235, 16.204], [1.392, 5.754, 16.473], [-2.531, 8.436, 16.527], [-2.019, 3.576, 16.814], [-5.922, 6.303, 16.868], [0.135, 7.952, 17.141], [4.014, 5.304, 17.107], [-3.248, 5.835, 17.419], [0.619, 3.108, 17.404], [2.951, 7.606, 17.722], [-0.972, 10.315, 17.826], [-0.596, 5.334, 18.089], [3.231, 2.591, 18.085], [5.596, 7.095, 18.438], [1.715, 9.807, 18.417], [2.179, 4.919, 18.756], [-1.71, 7.641, 18.797], [-3.351, 3.88, 18.96], [0.53, 1.154, 19.014], [0.974, 7.192, 19.363], [4.819, 4.426, 19.384], [-0.544, 3.448, 19.68], [-4.415, 6.208, 19.68], [3.617, 6.661, 20.031], [-0.263, 9.429, 20.057], [2.084, 2.958, 20.364], [-1.8, 5.686, 20.338], [6.428, 6.229, 20.729], [2.56, 8.984, 20.654]]}, "structure_relaxed_in_r2scan": {"lattice_angstrom": [[7.738, 5.472, 0.0], [-7.738, 5.472, 0.0], [1.023, 0.082, 36.768]], "species": ["Si", "Si", "Ti", "Ti", "Si", "Si", "Si", "Si", "Ti", "Ti", "Si", "Si", "Si", "Si", "Ti", "Ti", "Si", "Al", "Si", "Ti", "Ti", "P", "P", "Al", "Al", "P", "P", "Al", "P", "Al", "P", "P", "Al", "Al", "Al", "P", "Al", "Al", "Al", "P", "P", "Al", "P", "P", "Al", "P", "Al", "P", "Al", "P", "Al", "P", "Al", "P", "Al", "P", "Al", "P", "Al", "P", "Al", "P", "Al", "P", "Al", "P", "Al", "P", "Al", "P", "Al", "P", "Al", "P", "Al", "P", "Al", "P", "Al", "P", "Al", "P", "Al", "P", "Al", "P", "Al", "P", "Al", "P", "Al", "P", "Al", "P", "Al", "P", "Al", "P", "Al", "P", "P", "P", "P", "P", "Al", "Al", "Al", "Al", "Al", "Al", "Al", "P", "Al", "P", "P", "P", "P", "P", "P", "Al", "Al", "Ti", "Si", "P", "Si", "Ti", "Al", "Si", "Si", "Si", "Ti", "Ti", "Ti", "Si", "Si", "Si", "Ti", "Ti", "Si", "Si", "Si", "Si", "Ti", "Ti", "Si", "Si", "Si", "Si", "Ti", "Ti", "Si", "Si", "Si", "Si", "Ti", "Ti", "Si", "Si", "Si", "Si", "Ti", "Ti", "Si", "Si", "Si", "Si", "Ti", "Ti", "Si", "Si", "Si", "Si", "Ti", "Ti", "Si", "Si"], "cartesian_positions_angstrom": [[-0.181, 5.15, -15.86], [-4.068, 7.902, -15.653], [-3.564, 2.962, -15.53], [-7.405, 5.744, -15.49], [-1.321, 7.468, -15.099], [2.605, 4.788, -15.06], [-4.83, 5.125, -14.832], [-0.99, 2.402, -14.76], [1.358, 6.986, -14.477], [5.15, 4.189, -14.372], [-1.997, 4.74, -14.244], [1.823, 1.969, -14.076], [0.179, 9.244, -14.043], [4.319, 6.561, -13.824], [0.499, 4.236, -13.645], [-3.245, 6.922, -13.472], [3.171, 8.647, -13.198], [6.88, 5.96, -13.076], [-0.6, 6.467, -12.924], [-5.875, 5.377, -12.531], [-2.038, 2.931, -12.397], [4.132, 3.833, -11.9], [-3.502, 4.916, -11.896], [1.307, 7.864, -11.781], [2.016, 2.806, -11.7], [-0.056, 4.192, -11.387], [-0.102, 9.771, -11.374], [-1.74, 8.022, -11.295], [5.738, 7.015, -9.985], [3.993, 5.408, -9.914], [-5.82, 6.89, -9.755], [1.988, 6.791, -9.752], [-3.853, 5.533, -9.645], [7.627, 5.677, -9.507], [0.059, 5.475, -9.45], [-1.875, 6.796, -9.353], [-1.984, 2.695, -7.872], [1.936, 8.197, -7.808], [1.981, 2.759, -7.759], [3.883, 4.166, -7.831], [-3.89, 4.101, -7.77], [-1.93, 8.294, -7.595], [0.02, 9.626, -7.695], [-0.005, 4.013, -7.647], [-3.867, 5.458, -5.812], [1.925, 6.854, -5.834], [0.011, 0.036, -5.775], [-1.935, 6.83, -5.753], [0.004, 5.468, -5.786], [-1.946, 1.384, -5.853], [3.862, 5.48, -5.835], [1.964, 1.38, -5.821], [-1.935, 8.208, -3.869], [-3.869, 4.104, -3.869], [1.935, 2.736, -3.869], [0.0, 9.576, -3.869], [1.935, 8.208, -3.869], [0.0, 4.104, -3.869], [-1.935, 2.736, -3.869], [3.869, 4.104, -3.869], [-7.738, 5.472, -1.935], [-1.935, 6.84, -1.935], [3.869, 5.472, -1.935], [1.935, 1.368, -1.935], [-3.869, 5.472, -1.935], [1.935, 6.84, -1.935], [0.0, 5.472, -1.935], [-1.935, 1.368, -1.935], [1.935, 2.736, 0.0], [0.0, 9.576, 0.0], [-1.935, 2.736, 0.0], [3.869, 4.104, 0.0], [-1.935, 8.208, 0.0], [-3.869, 4.104, 0.0], [1.935, 8.208, 0.0], [0.0, 4.104, 0.0], [3.869, 5.472, 1.935], [1.935, 1.368, 1.935], [0.0, 5.472, 1.935], [-1.935, 1.368, 1.935], [-7.738, 5.472, 1.935], [-1.935, 6.84, 1.935], [-3.869, 5.472, 1.935], [1.935, 6.84, 1.935], [-1.935, 2.736, 3.869], [3.869, 4.104, 3.869], [1.935, 8.208, 3.869], [0.0, 4.104, 3.869], [1.935, 2.736, 3.869], [0.0, 9.576, 3.869], [-1.935, 8.208, 3.869], [-3.869, 4.104, 3.869], [0.008, 5.471, 5.79], [-1.942, 1.379, 5.831], [-3.866, 5.449, 5.831], [1.939, 6.854, 5.827], [3.862, 5.482, 5.782], [-5.78, 6.849, 5.839], [0.014, 0.036, 5.769], [-1.937, 6.823, 5.785], [0.007, 9.536, 7.636], [0.011, 4.059, 7.682], [3.86, 4.118, 7.7], [-3.851, 4.112, 7.828], [-1.955, 8.216, 7.692], [1.956, 8.207, 7.788], [-1.926, 2.72, 7.802], [1.944, 2.718, 7.822], [0.142, 10.887, 9.496], [0.036, 5.466, 9.546], [3.862, 5.461, 9.634], [-1.865, 6.874, 9.597], [-3.846, 5.584, 9.71], [1.937, 6.862, 9.75], [5.872, 6.789, 9.791], [-5.809, 6.902, 9.852], [3.955, 3.931, 11.366], [-0.205, 4.172, 11.458], [0.218, 9.593, 11.526], [-1.669, 8.121, 11.625], [-2.196, 2.942, 11.618], [0.03, 1.422, 11.813], [1.334, 7.485, 11.992], [-3.802, 4.688, 11.969], [-5.22, 6.794, 12.577], [4.831, 5.868, 12.605], [1.386, 3.631, 13.013], [3.45, 7.858, 13.007], [-2.611, 6.36, 13.133], [-0.546, 10.65, 13.495], [-5.746, 4.389, 13.468], [-0.091, 5.906, 13.499], [3.96, 3.139, 13.606], [-1.455, 2.176, 13.942], [2.571, 5.526, 14.132], [-1.237, 8.162, 14.362], [-2.846, 4.298, 14.548], [0.998, 1.574, 14.622], [1.27, 7.731, 14.84], [5.306, 4.939, 14.972], [-4.208, 6.438, 15.065], [-0.164, 3.932, 15.133], [4.125, 7.263, 15.471], [0.204, 9.936, 15.722], [2.589, 3.548, 15.786], [-1.309, 6.191, 15.814], [-4.906, 4.063, 16.104], [-0.977, 1.253, 16.211], [1.364, 5.772, 16.478], [-2.562, 8.442, 16.529], [-2.04, 3.567, 16.84], [-5.939, 6.306, 16.874], [0.123, 7.963, 17.174], [4.003, 5.298, 17.134], [-3.256, 5.84, 17.44], [0.613, 3.112, 17.428], [2.921, 7.62, 17.738], [-0.997, 10.307, 17.862], [-0.616, 5.34, 18.095], [3.206, 2.596, 18.103], [5.564, 7.094, 18.454], [1.679, 9.81, 18.426], [2.168, 4.927, 18.77], [-1.732, 7.649, 18.8], [-3.37, 3.886, 18.983], [0.49, 1.158, 19.037], [0.96, 7.195, 19.408], [4.794, 4.427, 19.443], [-0.574, 3.454, 19.7], [-4.439, 6.204, 19.688], [3.582, 6.671, 20.046], [-0.271, 9.431, 20.115], [2.048, 2.96, 20.392], [-1.835, 5.706, 20.347], [6.392, 6.229, 20.729], [2.539, 8.999, 20.656]]}}, {"contact_face": "(011)", "contact_strains_percent": [6.7, -6.5], "area_angstrom2": 84.7, "formula": "Al48P52Si53Ti31", "electron_barrier_eV": 0.54, "hole_barrier_eV": 1.72, "interface_energy_J_per_m2": 1.37, "k_mesh": [4, 2, 1], "largest_force_eV_per_angstrom": 0.093, "relaxation_settled": true, "thickest_mixed_layer_angstrom": 0.0, "contact_atoms": 84, "contact_atoms_over_3.6_angstrom_from_the_semiconductors": 57, "structure_from_the_learned_potential": {"lattice_angstrom": [[7.738, 0.0, 0.0], [0.0, 10.944, 0.0], [-0.497, 3.911, 38.145]], "species": ["Si", "Si", "Si", "Si", "Si", "Si", "Si", "Si", "Si", "Si", "Si", "Si", "Ti", "Ti", "Ti", "Ti", "Ti", "Ti", "Si", "Si", "Si", "Si", "Si", "Ti", "P", "Al", "Al", "Al", "P", "Al", "P", "P", "P", "P", "P", "Al", "P", "Al", "Al", "Al", "Al", "Al", "Al", "Al", "P", "P", "P", "P", "Al", "P", "Al", "P", "Al", "P", "Al", "P", "Al", "P", "Al", "P", "Al", "P", "Al", "P", "Al", "P", "Al", "P", "Al", "P", "Al", "P", "Al", "P", "Al", "P", "Al", "P", "Al", "P", "Al", "P", "Al", "P", "Al", "P", "Al", "P", "Al", "P", "Al", "P", "Al", "P", "Al", "P", "Al", "P", "Al", "P", "Al", "P", "Al", "P", "P", "P", "P", "P", "Al", "Al", "Al", "Al", "Al", "Al", "Al", "Al", "P", "P", "P", "P", "P", "P", "P", "P", "Ti", "Ti", "Ti", "Ti", "Ti", "Ti", "Si", "Si", "Si", "Si", "Si", "Si", "Si", "Si", "Si", "Si", "Si", "Si", "Ti", "Ti", "Ti", "Ti", "Ti", "Ti", "Si", "Si", "Si", "Si", "Si", "Si", "Si", "Si", "Si", "Si", "Si", "Si", "Ti", "Ti", "Ti", "Ti", "Ti", "Ti", "Si", "Si", "Si", "Si", "Si", "Si", "Si", "Si", "Si", "Si", "Si", "Si", "Ti", "Ti", "Ti", "Ti", "Ti", "Ti"], "cartesian_positions_angstrom": [[0.362, 2.26, -16.276], [5.575, 5.959, -16.247], [1.061, 6.813, -16.233], [3.638, 3.166, -16.247], [6.28, 10.492, -16.227], [2.962, 9.553, -16.199], [4.118, 0.684, -15.425], [6.059, 3.603, -15.26], [1.525, 4.348, -15.13], [0.85, 10.78, -15.14], [3.381, 7.149, -15.091], [6.591, 8.009, -15.069], [2.018, 1.937, -14.41], [1.262, 8.382, -14.243], [6.381, 1.197, -14.232], [7.217, 5.64, -14.209], [3.947, 4.64, -14.092], [4.482, 9.372, -14.087], [5.128, 6.846, -13.481], [6.946, 9.849, -13.472], [1.891, 6.045, -13.313], [7.735, 3.094, -13.334], [4.015, 1.073, -13.112], [1.554, 10.868, -12.644], [0.387, 4.804, -11.902], [2.183, 2.88, -11.837], [5.704, 2.396, -11.765], [2.112, 7.948, -11.572], [4.152, 4.166, -11.623], [5.583, 8.244, -11.54], [3.697, 9.73, -11.623], [0.053, 9.231, -11.408], [1.902, 1.42, -9.852], [5.863, 1.326, -9.666], [5.748, 6.897, -9.607], [7.704, 5.577, -9.689], [1.995, 6.774, -9.555], [3.926, 5.412, -9.644], [0.029, 10.904, -9.628], [3.868, 11.022, -9.639], [1.899, 2.726, -7.807], [5.819, 2.707, -7.734], [1.979, 8.203, -7.679], [5.802, 8.248, -7.685], [7.718, 4.114, -7.81], [3.868, 9.619, -7.727], [3.87, 4.035, -7.74], [0.043, 9.56, -7.702], [0.013, 0.008, -5.779], [5.801, 6.829, -5.802], [-0.001, 5.46, -5.816], [5.817, 1.361, -5.8], [3.864, 0.024, -5.782], [1.945, 6.813, -5.785], [3.873, 5.444, -5.807], [1.927, 1.389, -5.841], [1.935, 2.736, -3.869], [0.0, 9.576, -3.869], [1.935, 8.208, -3.869], [0.0, 4.104, -3.869], [5.804, 2.736, -3.869], [3.869, 9.576, -3.869], [5.804, 8.208, -3.869], [3.869, 4.104, -3.869], [3.869, 5.472, -1.935], [1.935, 1.368, -1.935], [3.869, 10.944, -1.935], [1.935, 6.84, -1.935], [0.0, 5.472, -1.935], [5.804, 1.368, -1.935], [0.0, 10.944, -1.935], [5.804, 6.84, -1.935], [5.804, 8.208, 0.0], [3.869, 4.104, 0.0], [5.804, 2.736, 0.0], [3.869, 9.576, 0.0], [1.935, 8.208, 0.0], [0.0, 4.104, 0.0], [1.935, 2.736, 0.0], [0.0, 9.576, 0.0], [0.0, 0.0, 1.935], [5.804, 6.84, 1.935], [0.0, 5.472, 1.935], [5.804, 1.368, 1.935], [3.869, 0.0, 1.935], [1.935, 6.84, 1.935], [3.869, 5.472, 1.935], [1.935, 1.368, 1.935], [1.935, 2.736, 3.869], [0.0, 9.576, 3.869], [1.935, 8.208, 3.869], [0.0, 4.104, 3.869], [5.804, 2.736, 3.869], [3.869, 9.576, 3.869], [5.804, 8.208, 3.869], [3.869, 4.104, 3.869], [3.871, 5.478, 5.782], [1.932, 1.383, 5.856], [3.861, -0.003, 5.773], [1.935, 6.848, 5.841], [0.005, 5.495, 5.765], [5.797, 1.376, 5.831], [-0.009, 0.014, 5.77], [5.804, 6.844, 5.832], [3.83, 9.501, 7.663], [7.687, 9.534, 7.673], [0.027, 4.136, 7.683], [3.911, 4.127, 7.715], [1.959, 2.796, 7.798], [5.85, 2.758, 7.783], [1.868, 8.172, 7.828], [5.765, 8.134, 7.828], [3.913, 0.219, 9.297], [0.038, 11.054, 9.434], [3.815, 5.593, 9.544], [7.693, 5.444, 9.608], [1.987, 1.514, 9.796], [5.827, 1.488, 9.769], [1.905, 6.921, 9.907], [5.801, 6.893, 9.938], [4.08, 9.804, 11.13], [0.514, 9.49, 11.198], [7.624, 3.676, 11.388], [3.294, 4.29, 11.445], [0.364, 1.204, 11.988], [3.675, 1.906, 11.988], [6.043, 8.672, 12.009], [5.644, 4.964, 12.04], [2.565, 8.226, 12.122], [1.135, 5.657, 12.173], [6.047, 2.428, 13.019], [1.582, 3.239, 13.041], [3.423, 5.917, 13.172], [4.067, 10.336, 13.25], [0.651, 9.812, 13.363], [6.721, 6.706, 13.431], [1.986, 0.815, 14.005], [6.328, 10.783, 14.085], [4.474, 7.982, 14.137], [1.251, 7.186, 14.211], [3.829, 3.452, 14.219], [7.031, 4.356, 14.244], [7.586, 2.002, 15.035], [2.415, 9.302, 15.051], [1.75, 4.771, 15.063], [4.342, 1.113, 15.052], [4.98, 5.628, 15.137], [6.892, 8.446, 15.154], [5.513, 3.252, 16.026], [0.342, 10.583, 16.04], [2.906, 6.912, 16.044], [2.252, 2.382, 16.001], [4.812, 9.676, 16.024], [7.4, 6.037, 16.07], [3.318, 4.463, 17.101], [5.9, 0.82, 17.096], [0.753, 8.109, 17.135], [0.076, 3.582, 17.098], [2.654, 10.879, 17.093], [5.231, 7.241, 17.136], [3.826, 2.078, 18.032], [6.415, 9.388, 18.026], [1.244, 5.727, 18.052], [5.725, 4.854, 18.046], [0.585, 1.212, 18.022], [3.159, 8.509, 18.038], [1.748, 3.337, 18.943], [4.33, 10.651, 18.956], [6.894, 7.006, 18.965], [6.242, 2.458, 18.946], [1.088, 9.777, 18.965], [3.652, 6.127, 18.952], [7.293, 4.536, 20.033], [2.174, 0.907, 20.035], [4.728, 8.203, 20.064], [4.061, 3.666, 20.052], [6.648, 10.97, 20.05], [1.503, 7.36, 20.039], [0.08, 2.16, 20.988], [2.665, 9.475, 21.006], [5.228, 5.821, 20.959], [1.954, 4.937, 20.927], [4.57, 1.3, 20.989], [7.157, 8.596, 20.999]]}, "structure_relaxed_in_r2scan": {"lattice_angstrom": [[7.738, 0.0, 0.0], [0.0, 10.944, 0.0], [-0.534, 3.881, 38.12]], "species": ["Si", "Si", "Si", "Si", "Si", "Si", "Si", "Si", "Si", "Si", "Si", "Si", "Ti", "Ti", "Ti", "Ti", "Ti", "Ti", "Si", "Si", "Si", "Si", "Si", "Ti", "P", "Al", "Al", "Al", "P", "Al", "P", "P", "P", "P", "P", "Al", "P", "Al", "Al", "Al", "Al", "Al", "Al", "Al", "P", "P", "P", "P", "Al", "P", "Al", "P", "Al", "P", "Al", "P", "Al", "P", "Al", "P", "Al", "P", "Al", "P", "Al", "P", "Al", "P", "Al", "P", "Al", "P", "Al", "P", "Al", "P", "Al", "P", "Al", "P", "Al", "P", "Al", "P", "Al", "P", "Al", "P", "Al", "P", "Al", "P", "Al", "P", "Al", "P", "Al", "P", "Al", "P", "Al", "P", "Al", "P", "P", "P", "P", "P", "Al", "Al", "Al", "Al", "Al", "Al", "Al", "Al", "P", "P", "P", "P", "P", "P", "P", "P", "Ti", "Ti", "Ti", "Ti", "Ti", "Ti", "Si", "Si", "Si", "Si", "Si", "Si", "Si", "Si", "Si", "Si", "Si", "Si", "Ti", "Ti", "Ti", "Ti", "Ti", "Ti", "Si", "Si", "Si", "Si", "Si", "Si", "Si", "Si", "Si", "Si", "Si", "Si", "Ti", "Ti", "Ti", "Ti", "Ti", "Ti", "Si", "Si", "Si", "Si", "Si", "Si", "Si", "Si", "Si", "Si", "Si", "Si", "Ti", "Ti", "Ti", "Ti", "Ti", "Ti"], "cartesian_positions_angstrom": [[0.371, 2.284, -16.287], [5.586, 5.966, -16.262], [1.053, 6.803, -16.23], [3.645, 3.167, -16.256], [6.283, 10.467, -16.233], [2.952, 9.558, -16.16], [4.092, 0.677, -15.418], [6.077, 3.619, -15.286], [1.494, 4.343, -15.097], [0.865, 10.78, -15.146], [3.386, 7.138, -15.094], [6.589, 8.002, -15.055], [2.032, 1.918, -14.433], [1.241, 8.374, -14.245], [6.327, 1.19, -14.258], [7.2, 5.629, -14.177], [3.931, 4.607, -14.115], [4.458, 9.362, -14.084], [5.094, 6.812, -13.472], [6.927, 9.866, -13.476], [1.889, 6.052, -13.338], [7.756, 3.041, -13.338], [4.004, 1.048, -13.092], [1.538, 10.826, -12.673], [0.385, 4.755, -11.898], [2.198, 2.846, -11.833], [5.709, 2.397, -11.783], [2.118, 7.979, -11.606], [4.145, 4.135, -11.624], [5.581, 8.258, -11.581], [3.696, 9.739, -11.568], [0.055, 9.218, -11.417], [1.898, 1.443, -9.818], [5.876, 1.336, -9.671], [5.754, 6.901, -9.633], [7.71, 5.575, -9.697], [2.003, 6.775, -9.586], [3.931, 5.408, -9.664], [0.033, 10.899, -9.654], [3.867, 11.049, -9.634], [1.9, 2.745, -7.805], [5.829, 2.72, -7.751], [1.979, 8.204, -7.711], [5.802, 8.248, -7.712], [7.72, 4.135, -7.796], [3.869, 9.623, -7.733], [3.878, 4.05, -7.738], [0.04, 9.562, -7.714], [0.014, 0.006, -5.795], [5.8, 6.841, -5.803], [-0.001, 5.47, -5.822], [5.817, 1.368, -5.803], [3.864, 0.024, -5.794], [1.945, 6.825, -5.792], [3.875, 5.45, -5.817], [1.928, 1.395, -5.834], [1.935, 2.736, -3.869], [0.0, 9.576, -3.869], [1.935, 8.208, -3.869], [0.0, 4.104, -3.869], [5.804, 2.736, -3.869], [3.869, 9.576, -3.869], [5.804, 8.208, -3.869], [3.869, 4.104, -3.869], [3.869, 5.472, -1.935], [1.935, 1.368, -1.935], [3.869, 10.944, -1.935], [1.935, 6.84, -1.935], [0.0, 5.472, -1.935], [5.804, 1.368, -1.935], [0.0, 10.944, -1.935], [5.804, 6.84, -1.935], [5.804, 8.208, 0.0], [3.869, 4.104, 0.0], [5.804, 2.736, 0.0], [3.869, 9.576, 0.0], [1.935, 8.208, 0.0], [0.0, 4.104, 0.0], [1.935, 2.736, 0.0], [0.0, 9.576, 0.0], [0.0, 0.0, 1.935], [5.804, 6.84, 1.935], [0.0, 5.472, 1.935], [5.804, 1.368, 1.935], [3.869, 0.0, 1.935], [1.935, 6.84, 1.935], [3.869, 5.472, 1.935], [1.935, 1.368, 1.935], [1.935, 2.736, 3.869], [0.0, 9.576, 3.869], [1.935, 8.208, 3.869], [0.0, 4.104, 3.869], [5.804, 2.736, 3.869], [3.869, 9.576, 3.869], [5.804, 8.208, 3.869], [3.869, 4.104, 3.869], [3.869, 5.486, 5.789], [1.934, 1.399, 5.852], [3.862, 0.008, 5.776], [1.932, 6.86, 5.841], [0.005, 5.498, 5.778], [5.795, 1.394, 5.827], [-0.01, 0.026, 5.777], [5.805, 6.849, 5.824], [3.835, 9.507, 7.647], [7.686, 9.558, 7.677], [0.021, 4.147, 7.7], [3.906, 4.146, 7.72], [1.961, 2.804, 7.813], [5.84, 2.763, 7.801], [1.869, 8.197, 7.834], [5.772, 8.148, 7.825], [3.914, 0.196, 9.309], [0.018, 11.082, 9.43], [3.818, 5.607, 9.565], [7.705, 5.462, 9.631], [1.991, 1.502, 9.784], [5.806, 1.497, 9.77], [1.905, 6.952, 9.898], [5.81, 6.908, 9.917], [4.146, 9.758, 11.125], [0.537, 9.571, 11.209], [7.603, 3.693, 11.381], [3.329, 4.302, 11.469], [0.426, 1.246, 11.998], [3.676, 1.929, 11.993], [6.107, 8.609, 12.007], [5.666, 4.988, 12.068], [2.554, 8.26, 12.143], [1.195, 5.653, 12.193], [6.042, 2.355, 13.022], [1.57, 3.229, 13.083], [3.44, 5.928, 13.224], [4.098, 10.385, 13.222], [0.647, 9.815, 13.395], [6.775, 6.7, 13.452], [2.006, 0.794, 14.002], [6.349, 10.782, 14.191], [4.514, 8.0, 14.129], [1.263, 7.208, 14.208], [3.821, 3.447, 14.233], [7.044, 4.343, 14.252], [7.582, 1.988, 15.055], [2.435, 9.319, 15.044], [1.757, 4.774, 15.07], [4.352, 1.112, 15.068], [4.996, 5.628, 15.162], [6.888, 8.435, 15.18], [5.51, 3.245, 16.031], [0.341, 10.563, 16.055], [2.896, 6.901, 16.052], [2.25, 2.369, 15.992], [4.818, 9.669, 16.044], [7.384, 6.017, 16.071], [3.314, 4.454, 17.104], [5.903, 0.807, 17.101], [0.756, 8.104, 17.138], [0.078, 3.577, 17.108], [2.664, 10.882, 17.104], [5.222, 7.249, 17.137], [3.819, 2.07, 18.028], [6.407, 9.374, 18.039], [1.228, 5.718, 18.047], [5.705, 4.835, 18.045], [0.577, 1.201, 18.027], [3.141, 8.497, 18.042], [1.734, 3.322, 18.939], [4.309, 10.629, 18.967], [6.873, 6.97, 18.957], [6.221, 2.441, 18.951], [1.067, 9.766, 18.969], [3.626, 6.115, 18.934], [7.292, 4.521, 20.013], [2.153, 0.9, 20.04], [4.712, 8.193, 20.058], [4.05, 3.656, 20.026], [6.635, 10.964, 20.042], [1.496, 7.343, 20.029], [0.058, 2.136, 20.981], [2.644, 9.457, 20.991], [5.208, 5.798, 20.945], [1.923, 4.916, 20.92], [4.544, 1.27, 20.986], [7.127, 8.569, 20.972]]}}], "notes_on_the_results": {"notes": ["in cells 1 and 3 the two interfaces together are rich in the semiconductor's anions, as the search could choose among a face's endings and add atoms; a real contact with fewer to draw on could have another barrier", "the chemical potentials given are in the middle of the range that the two crystals allow; the search could add or remove atoms at those, as if from a reservoir, and the interface energy includes what that gained; had the two crystals been their only source, with pure elements left over, the same cells would give about 2.2 J/m², or less if those elements reacted in turn"]}, "run_times": ["structure search with the learned potential PET-MAD, 3 runs (176 to 184 atoms): 1,034 to 1,199 s each on 16 vCPUs (AMD EPYC).", "r²SCAN relaxation in our DFT code, 3 runs (176 to 184 atoms): 118 to 257 s each on 16 vCPUs (AMD EPYC, Intel Xeon).", "r²SCAN single point in our DFT code (181 atoms): 820 s on 16 vCPUs (AMD EPYC).", "r²SCAN single point in our DFT code, 2 runs (176 to 184 atoms): 85 to 178 s each on 16 vCPUs (AMD EPYC)."]}